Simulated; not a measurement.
{"formula": "Tl3Ho3PaS8", "space_group": "R-3m", "property": "magnetic ground state among collinear orders", "method": {"name": "r²SCAN+rVV10", "program": "our DFT code", "known_error": "On compounds of Ce, Yb and the actinides in our tests, it told rightly whether a magnet has a net moment or is an antiferromagnet in 29 of 41, and gave moments to 30 of 43 that have no magnetic order. Its competing phases and elements may have used any of our builds. Put on one zero, their energies agreed within 0.13 meV per atom in nine of ten, but about one magnetic run in fifty ended in another state."}, "notes": ["The moments are spins alone, and a site's is that within a sphere whose radius is about 0.4 of its atom's shortest bond.", "The values with spin–orbit coupling rest on a further run, with no atom moved and the spins started along c. All the others leave it out. That run, and the one without it on the same k-points, are VASP's in r²SCAN, since our DFT code can't add it with our PAW files that hold 4f electrons in the core. VASP's hold them there too.", "Few compounds of Pa have been made, so a missing competing phase is likelier than usual.", "Ho is calculated as trivalent, with its 4f electrons held in the core, so their moment and levels are left out. Its PAW file is pslibrary's, regenerated with an added f projector that was set by agreement with VASP.", "A partly filled 5f shell has several states in r²SCAN, and a calculation can end in one that is up to 0.1 eV per atom above the lowest, with another gap and another ranking of the magnetic orders.", "The moments on protactinium are the spins alone, without the orbital moment, which opposes the spin and is usually as large or larger. The real moments on protactinium, and their order, may be quite different, or they may vanish.", "r²SCAN puts the filled 5f levels of protactinium too high and the empty ones too low, so the real gap may be much wider than r²SCAN's.", "With spin–orbit coupling a gap in r²SCAN+rVV10 is usually too narrow, so it needn't be nearer the real one than the gap without.", "The ground state's values with spin–orbit coupling are our DFT code's without it, plus the changes that VASP finds in r²SCAN, since our DFT code can't add it with our PAW files that hold 4f electrons in the core.", "The nearest spins form triangles, whose three spins can't all be opposed. So a non-collinear order, which this search leaves out, may be lower."], "caution": "Some of these results are doubtful; see the notes after them.", "structure": {"cell": {"a": 7.957, "c": 22.41}, "sites": [["Tl", "9d", 0.5, 0, 0.5], ["Ho", "9e", 0.5, 0, 0], ["Pa", "3a", 0, 0, 0], ["S", "6c", 0, 0, 0.2678], ["S", "18h", 0.167, 0.833, 0.0659]], "relaxed_in": "r²SCAN+rVV10", "starting_structure": "a calculated one from the Alexandria database"}, "values": {"magnetic_order_without_4f_moments": "antiferromagnetic", "kind_of_order_is_decided_in_this_method": false, "net_moment_without_4f_moments_μB_per_formula_unit": 0.0, "site_moments_without_4f_moments_μB": {"Pa": [0.89, -0.89]}, "with_spin_orbit": {"sizes_of_spin_moments_without_4f_moments_μB": {"Pa": 0.85}}, "without_it_on_the_same_k_points": {"sizes_of_spin_moments_without_4f_moments_μB": {"Pa": 0.91}}, "list_of_orders": [{"order": "spins opposed in 2/3 of the Pa–Pa pairs at 7.96 Å and 2/3 at 8.77 Å", "energy_meV_per_magnetic_atom": -283}, {"order": "the ground state's order (spins opposed in 2/3 of the Pa–Pa pairs at 7.96 Å and 1/3 at 8.77 Å)", "energy_meV_per_magnetic_atom": -283}, {"order": "spins opposed in none of the Pa–Pa pairs at 7.96 Å and all at 8.77 Å", "energy_meV_per_magnetic_atom": -283}, {"order": "parallel spins", "energy_meV_per_magnetic_atom": 0}]}, "ground_state": {"method": "r²SCAN+rVV10", "program": "our DFT code", "energy_above_hull_meV_per_atom": 32}, "notes_on_the_results": {"notes": ["By their coarse meshes of k-points, the list's energies can be several meV off.", "The magnetic order is undecided, since the lowest states are too close to rank with confidence. One of them has a net moment of 1.0 μB per formula unit, and the values are for another. Spins are opposed in 2/3 of the Pa–Pa pairs at 7.96 Å and in 1/3 at 8.77 Å. The spins form alternating (101) layers, 6.6 Å apart. With its spins parallel, the net moment is 1.00 μB per formula unit, which counts the spin outside the spheres too.", "This is the lowest state found from five collinear starts. The list's distances and energies, per Pa, are from rougher runs with fewer k-points, on the structure relaxed from parallel spins. With the full k-points, and relaxed only where that promised a gain, this state lies 0.5 meV per Pa below parallel spins. Relaxing this order promised next to no gain, so its structure is the one to which the parallel start relaxed. The list leaves out the state without moments, which lies at +138.", "Started afresh as the opposed orders were, parallel spins lie at −287 meV per Pa too, with another filling of the orbitals. So the differences from parallel spins in the list aren't couplings of the spins, and the order is in doubt.", "The ground state's band edges weren't searched for again with spin–orbit coupling, so its gap with that may be too wide."]}}